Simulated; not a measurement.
{"formula": "KNa4SbO5", "space_group": "C2/m", "property": "orbital make-up of the electronic states", "method": {"name": "r²SCAN, with Löwdin's projections of the states", "program": "our DFT code", "known_error": "In our tests on 61 crystals, our DFT code and VASP agreed within 0.05 eV on a centre and 1 point on a share nine times in ten, but another choice of orbitals often changes a share by 10 to 60% of itself, and typically moves a centre by 0.1 eV, or by 0.3 for an early metal's d and 0.7 for a metal's p."}, "notes": ["Our DFT code projects the states on free atoms' orbitals, made orthogonal by Löwdin's method, and our own script averages over energy, so counts and shares are approximate.", "A shell's centre is the mean energy of the middle 80% of its filled states, over all its element's atoms, and its marks are the means around their 10% and 90% points. Its count includes its share of the bonds, so a formally empty shell has one too.", "What a shell has below the lowest energy that is counted, as in the 2s bands of N, O and F, is left out, so its count can be short.", "Energies are from the valence-band top, and states are counted down to −12 eV, or −17 for K 3p and Sb 5s. A shell may have gaps between its marks, so its centre is a mean and needn't be a level. Weight in a distant band can pull a mark far out, and the centre too.", "The shares of the highest filled and the lowest empty state are means over any states that are degenerate with them. Those within 0.3 eV can differ, since a flatter band nearby can outweigh that state.", "These states are calculated without spin–orbit coupling, which would split Sb 5p.", "The remaining notes are on the crystal's structure and ground state.", "The gap in r²SCAN is typically 20 to 30% too narrow, by our tests."], "caution": "Some of these results are doubtful; see the notes after them.", "values": {"filled_shells": {"K 3p": {"electrons_per_atom": 5.9, "centre_eV": -12.63, "lower_mark_eV": -12.9, "upper_mark_eV": -12.3}, "Sb 5s": {"electrons_per_atom": 0.8, "centre_eV": -7.16, "lower_mark_eV": -7.7, "upper_mark_eV": -6.2}, "Sb 5p": {"electrons_per_atom": 1.2, "centre_eV": -3.64, "lower_mark_eV": -4.8, "upper_mark_eV": -2.8}, "O 2p": {"electrons_per_atom": 5.2, "centre_eV": -1.42, "lower_mark_eV": -3.9, "upper_mark_eV": -0.3}}, "shares_within_0.3_eV_of_the_valence_band_top_percent": {"O 2p": 98, "the rest": 2}, "shares_within_0.3_eV_of_the_conduction_band_bottom_percent": {"O 2p": 13, "Sb 5s": 5, "the rest": 82}, "shares_of_the_highest_filled_state_percent": {"O 2p": 98, "the rest": 2}, "shares_of_the_lowest_empty_state_percent": {"O 2p": 9, "Sb 5s": 5, "the rest": 86}}, "structure": {"cell": {"a": 10.793, "b": 4.386, "c": 7.183, "beta": 105.74}, "sites": [["K", "2a", 0, 0, 0], ["Na", "4i", 0.3173, 0, 0.6262], ["Na", "4i", 0.3161, 0, 0.2326], ["Sb", "2c", 0, 0, 0.5], ["O", "2d", 0, 0.5, 0.5], ["O", "4i", 0.1344, 0, 0.3583], ["O", "4i", 0.138, 0, 0.7508]], "relaxed_in": "r²SCAN", "starting_structure": "a calculated one, made by putting other elements into a structure from the Materials Project or the Crystallography Open Database and relaxing it with the learned potential PET-OMat"}, "ground_state": {"method": "r²SCAN", "program": "our DFT code", "energy_above_hull_meV_per_atom": 53, "magnetic_order": "none"}, "notes_on_the_results": {"notes": ["The highest energy at which K 3p holds most of the states is −12.27 eV, and the next band begins 4.50 eV above that.", "The rest of the states lies in shells that aren't named, such as most elements' outer s, or in no orbital, as between the atoms. At the conduction-band bottom it is so large that the named shells are a poor description. Most metals' empty p shells aren't projected on, so their neighbours' counts and shares take in part of that weight."]}, "run_times": {"this_property": ["Our DFT code, r²SCAN single point with density of states (11 atoms, 144 k-points, 1,568-point k-mesh for the density of states): 13 s on 16 vCPUs (AMD EPYC)."]}}